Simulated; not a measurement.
{"formula": "TaAlGe", "space_group": "Fdd2", "property": "relaxed structure and formation energy", "method": {"name": "r²SCAN", "program": "dft", "known_error": "On alloys and other crystals with few anions or none in our tests, it missed measured formation enthalpies by 0.05 eV per atom and volumes by 1.5% on average. Its competing phases and elements may have used any of our builds. Put on one zero, their energies agreed within 0.13 meV per atom in nine of ten, but about one magnetic run in fifty ended in another state."}, "notes": ["A learned potential took the relaxation's first steps, and DFT finished it. No distortion of lower symmetry was looked for, except any that an order of spins or orbitals brings, so the crystal may be unstable against one.", "The values with spin–orbit coupling rest on a further run, with no atom moved. All the others leave it out.", "The hull is built from a list of measured and predicted phases of these elements, in the same method. Most of those were relaxed by a learned potential and then loosely by DFT, which in a few left the potential's cell as it was.", "In our tests the cohesive energies of 22 transition metals missed by 0.4 eV per atom on average, and a compound carries its elements' errors in proportion.", "The states at the Fermi level are averaged over about 0.1 eV.", "The formation energy is relative to bcc Ta, fcc Al and diamond Ge.", "Our list of phases has no other structure of this formula, so none was compared."], "structure": {"cell": {"a": 5.055, "b": 8.927, "c": 8.53}, "sites": [["Ta", "8a", 0, 0, 0], ["Al", "8a", 0, 0, 0.3386], ["Ge", "8a", 0, 0, 0.6671]], "relaxed_in": "r²SCAN", "before_relaxation": {"source": "a calculated one from the Open Quantum Materials Database", "space_group": "Fdd2", "cell": {"a": 5.086, "b": 8.98, "c": 8.578}, "sites": [["Ta", "8a", 0, 0, 0], ["Al", "8a", 0, 0, 0.3379], ["Ge", "8a", 0, 0, 0.6674]]}}, "values": {"formation_energy_eV_per_atom": -0.296, "energy_above_hull_meV_per_atom": 17, "cohesive_energy_eV_per_atom": 5.44, "band_gap_eV": 0.0, "states_at_fermi_level_per_eV_per_atom": 0.28, "unenhanced_sommerfeld_coefficient_mJ_per_K2_per_mol_of_atoms": 0.66, "density_g_per_cm3": 9.68, "volume_Å3_per_atom": 16.04, "magnetic_order": "none", "formation_energy_with_spin_orbit_eV_per_atom": -0.297, "band_gap_with_spin_orbit_eV": 0.0, "states_at_fermi_level_with_spin_orbit_per_eV_per_atom": 0.27, "dimensions_of_bonding": 3, "is_polar": true, "nearest_neighbours_Å": {"Al–Ge": 2.65, "Ta–Ge": 2.66}, "neighbours": {"Ta": "5 Ge (2 at 2.66, 1 at 2.84 and 2 at 2.90 Å), 5 Al (2 at 2.67, 2 at 2.88 and 1 at 2.89 Å) and 4 Ta at 3.34 Å", "Al": "5 Ge (2 at 2.65, 1 at 2.80 and 2 at 2.92 Å) and 5 Ta (2 at 2.67, 2 at 2.88 and 1 at 2.89 Å)", "Ge": "5 Al (2 at 2.65, 1 at 2.80 and 2 at 2.92 Å) and 5 Ta (2 at 2.66, 1 at 2.84 and 2 at 2.90 Å)"}, "shortest_distances_of_other_pairs_Å": {"Al–Al": 3.34, "Ge–Ge": 3.34}, "lowest_mixture_of_other_formulas": [{"formula": "TaAl3", "space_group": "I4/mmm", "share_of_atoms": 0.444, "formation_energy_eV_per_atom": -0.369, "structure_is_from": "the Materials Project"}, {"formula": "Ta5Ge3", "space_group": "I4/mcm", "share_of_atoms": 0.356, "formation_energy_eV_per_atom": -0.418, "structure_is_from": "our own calculations"}, {"formula": "Ge", "share_of_atoms": 0.2}], "energy_above_that_mixture_meV_per_atom": 17}, "notes_on_the_results": {"notes": ["The relaxed crystal is itself among the listed phases, one from OQMD.", "No lower state came from starting with parallel spins.", "Its electrons could fill whole bands, but these overlap the next by at least 1.76 eV."]}, "run_times": {"relaxation_and_ground_state": ["The learned potential PET-MAD, first guess at the structure, which DFT may not use (6 atoms): 19 s on 4 vCPUs (AMD EPYC).", "r²SCAN single point, 5 runs (6 atoms): from 9 s (7×7×7 k-mesh, light settings) to 25 s (7×7×7 k-mesh, spin-polarised, light settings) on 4 vCPUs, summing to 82 s.", "r²SCAN relaxation, 2 runs (6 atoms): 15 s (432 k-points, 5 steps) and 38 s (10×10×10 k-mesh, 4 steps) on 4 vCPUs (Intel Xeon).", "r²SCAN single point with band energies (6 atoms, 8×8×8 k-mesh, bands at 367 k-points): 15 s on 4 vCPUs (AMD EPYC 9R45).", "r²SCAN single point with density of states (6 atoms, 6×6×6 k-mesh, 12×12×12 k-mesh for the density of states): 18 s on 4 vCPUs (Intel Xeon 6975P-C).", "r²SCAN+SOC single point with density of states (6 atoms, 6×6×6 k-mesh, 12×12×12 k-mesh for the density of states): 64 s on 4 vCPUs (Intel Xeon Platinum 8375C).", "Together these used 17 vCPU-minutes."]}}